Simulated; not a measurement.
{"material": "amorphous Fe₇₃Co₁₅Ta₁₂", "nominal_atomic_percent": {"Co": 15.0, "Fe": 73.0, "Ta": 12.0}, "how_its_cells_were_made": "The learned potential PET-OMat-S 1.0 cooled 4 melts of about 100 atoms (starting temperature 1600 to 1900 K) at 13 to 130 K/ps, with its pressure corrected to DFT's, to 45% of their starting temperature, and then to 300 K in a few ps. VASP, in r²SCAN at one k-point, with collinear spin from a ferromagnetic start, then relaxed each glass's atoms and volume at 0 K. So fast a quench leaves more disorder than a real glass has, and the composition may really crystallise or unmix.", "cell": "Number 4 of 4. One cell's values scatter about the glass's.", "atoms_in_the_cell": {"Co": 16, "Fe": 75, "Ta": 12}, "structure": {"method": "A learned potential's quench, relaxed in r²SCAN by VASP.", "cubic_cell_side_angstrom": 10.883, "positions_angstrom": {"Co": [[7.36, 2.12, 3.0], [4.32, 10.02, 1.03], [7.53, 7.04, 0.49], [3.2, 1.09, 4.9], [5.33, 1.79, 8.84], [3.88, 2.07, 0.02], [5.21, 3.01, 2.25], [10.35, 1.56, 8.56], [2.08, 6.07, 7.29], [8.52, 0.0, 9.52], [1.08, 9.53, 3.47], [8.99, 3.31, 1.67], [4.78, 5.2, 3.08], [10.57, 0.15, 10.49], [9.45, 3.89, 4.28], [1.37, 1.09, 3.09]], "Fe": [[7.13, 4.39, 3.34], [4.72, 7.26, 1.12], [1.63, 1.61, 9.78], [0.19, 5.03, 1.08], [0.45, 3.63, 2.95], [9.25, 3.92, 8.25], [6.41, 5.04, 1.07], [8.66, 6.37, 8.89], [2.22, 4.56, 9.77], [10.56, 6.02, 3.89], [5.53, 10.36, 8.07], [6.27, 0.13, 10.3], [10.8, 1.74, 1.23], [10.06, 8.53, 4.82], [3.62, 1.36, 2.35], [1.19, 1.16, 7.0], [5.65, 9.21, 3.16], [3.53, 5.22, 5.15], [0.18, 7.6, 2.29], [2.89, 3.37, 3.57], [4.22, 7.26, 6.08], [2.06, 5.71, 2.91], [4.48, 5.62, 7.74], [7.79, 1.4, 5.18], [5.25, 3.16, 4.62], [8.69, 7.98, 2.74], [3.68, 6.59, 9.72], [5.55, 0.75, 4.06], [5.86, 5.7, 5.15], [4.75, 4.13, 9.67], [6.69, 9.16, 1.06], [6.59, 6.84, 2.86], [1.98, 0.0, 0.97], [0.04, 3.37, 10.27], [4.22, 7.37, 3.73], [5.13, 8.68, 9.89], [0.6, 8.96, 0.34], [3.09, 3.05, 6.09], [6.15, 6.31, 9.64], [8.31, 6.25, 4.7], [5.32, 3.58, 7.08], [1.78, 6.67, 0.51], [5.95, 0.58, 1.77], [3.28, 2.69, 8.42], [8.85, 2.33, 10.21], [8.65, 4.79, 10.68], [8.63, 7.98, 6.8], [9.92, 7.01, 0.12], [5.89, 7.98, 7.5], [10.09, 8.62, 9.1], [0.46, 8.21, 7.08], [6.75, 8.06, 5.06], [10.29, 10.36, 2.29], [7.25, 10.1, 6.33], [8.89, 5.65, 2.18], [1.69, 10.0, 5.86], [1.22, 4.74, 5.18], [9.66, 1.69, 3.41], [0.9, 2.38, 4.96], [9.04, 9.25, 0.59], [0.01, 5.54, 9.24], [3.37, 0.47, 7.36], [10.62, 0.16, 4.88], [7.15, 6.01, 7.15], [8.4, 0.75, 1.17], [2.63, 8.25, 2.1], [6.98, 4.09, 8.89], [5.49, 1.31, 6.35], [3.7, 0.01, 9.69], [3.3, 10.06, 3.43], [9.81, 2.3, 6.3], [1.27, 10.16, 8.87], [2.85, 8.77, 10.57], [1.98, 2.9, 1.17], [1.31, 7.45, 9.22]], "Ta": [[6.58, 2.65, 0.21], [4.65, 9.68, 5.59], [7.65, 1.62, 7.92], [7.62, 3.85, 5.98], [7.96, 10.33, 3.53], [3.18, 8.66, 7.87], [7.57, 8.71, 9.24], [0.92, 3.62, 7.63], [10.17, 5.93, 6.56], [3.62, 4.78, 0.99], [9.76, 10.38, 7.17], [1.82, 7.48, 4.99]]}}, "density": {"method": "The volume that VASP's r²SCAN gave after the learned potential's quench.", "known_error": "Against 31 measured amorphous metals it was 3% high on average, and its root-mean-square error in a change was 9%.", "g_per_cm3": 9.41}}